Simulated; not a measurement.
{"formula": "Sr4V2O4(Se2O5)(SeO3)4", "space_group": "Fdd2", "property": "refractive index and optical absorption", "method": {"name": "r²SCAN by independent particles, moved to HSE06's gap, without excitons, local fields, phonons or spin–orbit coupling", "program": "dft", "known_error": "In our tests on 54 crystals with direct gaps over 1.2 eV, it missed the refractive index measured below the gap by 3% on average, while Abbe numbers were about a quarter too high, and absorption near the edge was often only half the measured."}, "notes": ["The onsets share the error of HSE06's gap. In our tests on 35 oxides of early transition metals to which it gave over 4 eV, HSE06's gap was always wider than the measured one, mostly an edge of absorption, by 1.0 eV on average.", "The remaining notes are on the crystal's structure and ground state.", "In our tests on thirteen oxides of pentavalent V, the gap in r²SCAN was from 13% narrower than the measured one to 30% wider, and more often wider."], "values": {"refractive_index_at_long_wavelengths": 1.89, "electronic_permittivity": 3.56, "refractive_index_at_589_nm": 1.93, "refractive_index_at_589_nm_by_polarisation": {"along a": 1.94, "along b": 1.92, "along c": 1.92}, "birefringence_at_long_wavelengths": 0.012, "birefringence_at_589_nm": 0.019, "abbe_number": 29, "onset_of_direct_absorption_at_1_per_μm_eV": 4.18, "onset_above_band_gap_eV": 0.03, "onset_of_direct_absorption_at_10_per_μm_eV": 4.65, "direct_absorption_at_589_nm_per_μm": 0, "efficiency_of_an_ideal_solar_cell_0.5_μm_thick_by_direct_absorption_percent": 0.0}, "structure": {"cell": {"a": 12.15, "b": 25.342, "c": 12.896}, "sites": [["Sr", "16b", 0.1076, 0.2142, 0], ["Sr", "16b", 0.1209, 0.3775, 0.9769], ["V", "16b", 0.1072, 0.1303, 0.2554], ["Se", "16b", 0.0992, 0.0617, 0.9579], ["Se", "16b", 0.1082, 0.4497, 0.7235], ["Se", "16b", 0.1233, 0.0235, 0.507], ["O", "8a", 0, 0, 0.44], ["O", "16b", 0.0156, 0.4236, 0.5312], ["O", "16b", 0.0339, 0.4056, 0.7978], ["O", "16b", 0.0388, 0.2131, 0.5551], ["O", "16b", 0.0474, 0.0524, 0.8367], ["O", "16b", 0.0585, 0.165, 0.1596], ["O", "16b", 0.0696, 0.0504, 0.6146], ["O", "16b", 0.0703, 0.1546, 0.3978], ["O", "16b", 0.0768, 0.2166, 0.802], ["O", "16b", 0.0808, 0.3279, 0.46], ["O", "16b", 0.0871, 0.3706, 0.1891]], "relaxed_in": "r²SCAN", "starting_structure": "a measured one from the Crystallography Open Database"}, "ground_state": {"method": "r²SCAN", "program": "dft", "energy_above_hull_meV_per_atom": 0, "magnetic_order": "none"}, "notes_on_the_results": {"notes": ["Every transition is moved up by 1.15 eV, which makes the least direct gap 4.15 eV, as in HSE06. That is also its band gap.", "The transition across r²SCAN's least direct gap, at Γ, is weak: its Kane energy 2|p|²/m is 0.03 eV, as a mean over polarisations (0.05 along a, 0.00 along b and 0.05 along c). That is summed over the 3 transitions within about 0.03 eV of the lowest. The first transition at that point whose mean Kane energy is 1 eV or more lies 2.08 eV higher.", "Some polarisation reaches 1 per μm at 4.16 eV, and at 4.25 eV all of them do, a spread of 0.08 eV. By axis, it is first reached at 4.16 eV along a, 4.25 eV along b and 4.18 eV along c.", "Up to 11 eV, the mean ε₂, smoothed by 0.1 eV, has peaks of 0.86 at 4.6 eV, 1.7 at 5.3 eV, 3.5 at 6.6 eV and 4.4 at 7.7 eV."]}, "run_times": {"this_property": ["HSE06 single point with band energies (66 atoms, 9 k-points, bands at 4 k-points): 1.9 min on 32 vCPUs (Intel Xeon).", "r²SCAN single point with independent-particle optics, 2 runs (66 atoms, 32 k-points): 85 s (1 k-point for the optics, 165 empty bands) and 21 min (266 empty bands, k·p interpolation between the k-points) on 16 vCPUs (AMD EPYC).", "Together these used 7.0 vCPU-hours."]}}